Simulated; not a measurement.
{"formula": "Ba4Al3Si", "space_group": "Pmm2", "property": "magnetic ground state among collinear orders", "method": {"name": "r²SCAN", "program": "dft", "known_error": "On metals with no moment on V to Ni or in an f shell in our tests, it told rightly whether a magnet has a net moment or is an antiferromagnet in 4 of 7, gave moments to 7 of 18 that have no magnetic order, and made weak magnets' moments several times too large. Its competing phases and elements may have used any of our builds. Put on one zero, their energies agreed within 0.13 meV per atom in nine of ten, but about one magnetic run in fifty ended in another state."}, "notes": ["The moments are spins alone, and a site's is that within a sphere whose radius is about 0.4 of its atom's shortest bond.", "A label such as Al1 counts that element's sites, in the structure's order."], "caution": "Some of these results are doubtful; see the notes after them.", "values": {"magnetic_order": "antiferromagnetic", "kind_of_order_is_decided_in_this_method": true, "net_moment_μB_per_formula_unit": 0.0, "site_moments_μB": {"Al1": [0.1, -0.1], "Al2": [0.1, -0.1], "Al3": [0.1, -0.1]}, "list_of_orders": [{"order": "the ground state's order", "energy_meV_per_magnetic_atom": -11.4}, {"order": "parallel spins", "energy_meV_per_magnetic_atom": -2.9}, {"order": "no moments", "energy_meV_per_magnetic_atom": 19.0}]}, "structure": {"cell": {"a": 4.501, "b": 5.03, "c": 12.959}, "sites": [["Ba", "1a", 0, 0, 0], ["Ba", "1b", 0, 0.5, 0.4927], ["Ba", "1c", 0.5, 0, 0.2679], ["Ba", "1d", 0.5, 0.5, 0.791], ["Al", "1a", 0, 0, 0.6974], ["Al", "1b", 0, 0.5, 0.1871], ["Al", "1c", 0.5, 0, 0.5855], ["Si", "1d", 0.5, 0.5, 0.0762]], "relaxed_in": "r²SCAN", "starting_structure": "a calculated one from the Alexandria database"}, "ground_state": {"method": "r²SCAN", "program": "dft", "energy_above_hull_meV_per_atom": 68}, "notes_on_the_results": {"notes": ["By their coarse meshes of k-points, the list's energies can be several meV off.", "Spins are opposed in all of the Al1–Al3 pairs at 2.68 Å. The spins form (210) layers 1.0 Å apart, two up and two down. Only some starts reach its moments, and DFT often gives such a metal moments that the real one lacks, so this one's may not be real.", "This is the lowest state found from eight collinear starts. The list's distances and energies, per Al, are from rougher runs with fewer k-points, on the structure relaxed from parallel spins. With the two compared states relaxed and with the full k-points, this state lies 14.3 meV per Al below the state that is the list's zero."]}}